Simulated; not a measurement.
{"formula": "Ca2PtAu3Sn4", "space_group": "P-4m2", "property": "Bader charges", "method": {"name": "r²SCAN, with Bader's analysis of the density", "program": "our DFT code", "known_error": "In our tests on over 100 crystals, our DFT code's and VASP's mean charges of an element differed by 0.01 e in the median, and by about 0.3 e at most, in perchlorates, where our DFT code's match a calculation with all the electrons."}, "notes": ["Sites are numbered by element in the order of the structure's list, and are given only where an element's atoms differ by 0.05 e or more.", "A Bader charge is not an oxidation state: in a salt it's usually smaller, and in an alloy it also counts how the atoms share the space.", "Our own script averages the atoms' charges, and gives any maximum of the density on a bond between two like atoms of a non-metal or metalloid to those atoms.", "Electrons between the atoms, as in an electride, count as an atom's unless the density has a maximum there.", "The values leave out spin–orbit coupling."], "values": {"mean_charges_e": {"Ca": 1.48, "Pt": -1.13, "Au": -1.09, "Sn": 0.36}, "charges_of_unlike_sites_e": {"Au1": -0.89, "Au2": -1.19, "Sn1": 0.32, "Sn2": 0.32, "Sn3": 0.4}, "mean_basin_volumes_Å3": {"Ca": 15.7, "Pt": 26.6, "Au": 28.7, "Sn": 23.6}}, "structure": {"cell": {"a": 4.577, "c": 11.375}, "sites": [["Ca", "2g", 0, 0.5, 0.2283], ["Pt", "1a", 0, 0, 0], ["Au", "1b", 0.5, 0.5, 0], ["Au", "2g", 0, 0.5, 0.6433], ["Sn", "1c", 0.5, 0.5, 0.5], ["Sn", "1d", 0, 0, 0.5], ["Sn", "2g", 0, 0.5, 0.8749]], "relaxed_in": "r²SCAN", "starting_structure": "a calculated one from the Alexandria database"}, "ground_state": {"method": "r²SCAN", "program": "our DFT code", "energy_above_hull_meV_per_atom": 86, "magnetic_order": "none"}, "run_times": {"this_property": ["Our DFT code, r²SCAN single point with Bader charges (10 atoms, 384 k-points): 47 s on 4 vCPUs (Intel Xeon)."]}}